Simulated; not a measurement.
{"material": "amorphous Al₃₇In₃₆Zn₂₇ oxide", "family": "amorphous oxide semiconductors", "design": {"base": "In", "second": "Zn", "second_percent": 27, "third": "Al", "third_percent": 37, "fourth": null, "fourth_percent": 0}, "nominal_atomic_percent": {"Al": 15.64, "In": 15.22, "O": 57.72, "Zn": 11.42}, "method": "One cell of this glass, which learned potentials quenched from the melt and DFT then relaxed. One cell's values scatter about the glass's. Springs kept the hot anions from pairing. So fast a quench leaves more disorder than a real glass has, and the composition may really crystallise or unmix. VASP then calculated the cells in r²SCAN+rVV10 at one k-point, without spin. A cell counts as relaxed if no force is over 0.15 eV/Å. A learned potential proposes how the ions follow a strain or a field, and directions in which it slides are pinned. That can leave one cell's modulus a fifth too high. The moduli are Voigt's averages, an upper bound. Neighbours are counted within 1.32 times the cation's usual distance to its three nearest anions, and their means are over the cations. The mean bond length averages each kind of bond's median. The formation energy is from the elements' crystals and molecules, whose runs had their own cutoff and k-meshes, with no correction. The electrons' responses are plain r²SCAN's. The spectrum is of independent electrons on a finer mesh, with the empty bands raised by HSE06's shift. Tauc's line is fitted where α is 30,000 to 200,000 per cm, and no gap is given where it ends well below the cells' lowest transitions. The index is at 633 nm, from ε∞ in a finite field, with that spectrum's dispersion.", "check_against_measurements": {"summary": "Against measurements on dense films and bulk glasses of oxides and oxynitrides, this method's mean error, and its root-mean-square error in a change, were: density 1% low and 5% (45 cases); Young's modulus 18% low and 21% (29 cases); index 1% high and 3% (34 cases); dielectric constant κ 3% low and 37% (76 cases); Tauc gap 13% low and 23% (31 cases, and 1 with no value). Over amorphous materials of all sorts, they were 1% high and 2% for 50 bond lengths, and 1% high and 13% for 53 coordination numbers. No formation energy or thermal conductivity was compared.", "properties": {"density": {"bar": "met", "least_change_taken_as_resolved": "12%"}, "Young's modulus": {"bar": "missed, with an error in a change of 21% (23% among films), against a bar of 11% and 64% for predicting no change", "least_change_taken_as_resolved": "26%"}, "refractive index": {"bar": "missed, with an error in a change of 4.1% among films, against a bar of 3.5% and 19% for predicting no change", "least_change_taken_as_resolved": "7%"}, "dielectric constant κ": {"bar": "missed, with an error in a change of 37% (45% among films), against a bar of 15% and 90% for predicting no change", "least_change_taken_as_resolved": "57%"}, "mean bond length": {"bar": "missed, with an error in a change of 2.7% among films, against a bar of 2% and 22% for predicting no change", "least_change_taken_as_resolved": "4%"}, "mean coordination number": {"bar": "missed, with an error in a change of 13% (15% among films), against a bar of 10% and 69% for predicting no change", "least_change_taken_as_resolved": "17%"}}}, "atoms_in_the_cell": {"Al": 15, "In": 15, "O": 56, "Zn": 11}, "density_g_per_cm3": 5.121, "youngs_modulus_gpa": 109.371, "mean_coordination": 4.634, "mean_bond_length_angstrom": 1.98, "formation_energy_ev_per_atom": -2.268, "static_dielectric_constant": 11.69, "refractive_index": 1.907, "bulk_modulus_gpa": 100.948, "shear_modulus_gpa": 41.447, "electronic_dielectric_constant": 3.503, "hse06_gap_between_levels_at_gamma_ev": 2.767, "failures": [], "structure_from_the_learned_potential": {"cubic_cell_side_angstrom": 10.679, "positions_angstrom": {"Al": [[3.321, 0.035, 8.059], [1.763, 2.647, 7.955], [5.928, 6.981, 6.137], [9.546, 5.887, 4.121], [10.349, 9.004, 2.849], [4.082, 7.719, 8.324], [1.939, 7.476, 4.116], [9.168, 0.81, 3.387], [8.731, 2.302, 9.082], [3.289, 8.912, 5.978], [2.15, 8.763, 1.089], [6.199, 3.764, 10.635], [4.343, 9.287, 3.071], [7.203, 9.562, 4.647], [10.192, 2.872, 0.898]], "In": [[6.987, 10.196, 7.591], [2.917, 3.446, 0.095], [5.38, 1.528, 2.345], [10.259, 5.106, 9.237], [7.591, 9.512, 1.486], [3.378, 1.693, 5.11], [1.902, 1.083, 2.311], [4.488, 4.395, 7.521], [10.5, 2.909, 5.156], [7.116, 7.211, 9.426], [7.752, 4.568, 6.779], [9.977, 0.256, 6.912], [4.259, 4.824, 4.001], [4.829, 6.663, 0.867], [7.791, 3.518, 2.983]], "O": [[3.143, 5.474, 0.527], [8.567, 9.419, 6.266], [6.186, 3.422, 1.671], [3.752, 0.272, 3.358], [7.039, 7.738, 5.011], [0.403, 2.135, 6.995], [2.878, 8.986, 8.117], [1.677, 8.132, 5.809], [8.104, 3.432, 5.072], [3.241, 10.679, 6.278], [5.013, 7.934, 9.766], [10.073, 1.809, 10.149], [0.125, 0.079, 2.98], [1.526, 3.864, 9.206], [6.154, 0.177, 0.903], [9.147, 5.873, 5.848], [2.367, 5.742, 3.825], [5.243, 6.05, 2.78], [1.4, 8.383, 2.662], [9.593, 8.92, 1.21], [6.504, 5.466, 10.503], [3.602, 2.084, 1.43], [8.331, 1.088, 7.902], [7.255, 1.398, 3.444], [7.22, 2.563, 9.899], [5.008, 0.232, 8.581], [4.731, 3.457, 9.579], [6.145, 3.103, 7.085], [9.053, 3.813, 8.199], [3.625, 6.075, 8.289], [9.522, 1.119, 5.079], [10.516, 4.486, 3.877], [6.342, 0.058, 5.71], [4.82, 8.196, 6.768], [9.371, 2.271, 2.325], [9.098, 6.799, 9.899], [7.299, 9.273, 9.368], [5.126, 5.482, 5.751], [3.082, 3.018, 6.827], [0.784, 6.386, 8.24], [6.826, 6.358, 7.532], [9.521, 4.412, 0.435], [2.262, 1.178, 8.812], [1.785, 10.434, 0.675], [1.485, 7.814, 10.486], [1.18, 3.076, 1.41], [3.604, 8.311, 4.327], [3.877, 8.588, 1.503], [6.969, 7.556, 1.179], [1.737, 2.455, 4.081], [8.587, 9.744, 3.461], [4.895, 2.832, 4.25], [8.234, 5.646, 2.931], [10.184, 7.535, 4.014], [6.077, 9.282, 3.245], [0.04, 9.709, 8.485]], "Zn": [[8.341, 5.95, 0.932], [5.448, 9.796, 10.218], [5.793, 1.993, 8.681], [6.773, 7.088, 3.157], [6.695, 1.991, 5.349], [0.742, 0.334, 9.859], [0.999, 8.161, 7.681], [1.496, 4.232, 2.957], [9.12, 7.714, 5.911], [10.304, 8.307, 10.191], [2.166, 6.162, 9.647]]}}, "structure_relaxed_by_dft": {"cubic_cell_side_angstrom": 10.666, "positions_angstrom": {"Al": [[3.309, 0.039, 8.052], [1.764, 2.65, 7.95], [5.925, 6.97, 6.122], [9.533, 5.887, 4.115], [10.337, 8.996, 2.85], [4.075, 7.71, 8.308], [1.936, 7.461, 4.112], [9.158, 0.808, 3.392], [8.7, 2.288, 9.08], [3.28, 8.904, 5.969], [2.145, 8.746, 1.082], [6.182, 3.765, 10.634], [4.341, 9.273, 3.066], [7.197, 9.553, 4.633], [10.18, 2.862, 0.901]], "In": [[6.966, 10.164, 7.587], [2.916, 3.425, 0.095], [5.376, 1.523, 2.354], [10.235, 5.099, 9.223], [7.607, 9.527, 1.441], [3.379, 1.694, 5.108], [1.907, 1.079, 2.316], [4.499, 4.393, 7.505], [10.496, 2.915, 5.152], [7.108, 7.21, 9.424], [7.744, 4.562, 6.772], [9.96, 0.258, 6.907], [4.265, 4.812, 3.972], [4.817, 6.654, 0.857], [7.785, 3.518, 2.98]], "O": [[3.136, 5.45, 0.541], [8.555, 9.414, 6.261], [6.165, 3.431, 1.686], [3.748, 0.268, 3.364], [7.04, 7.733, 5.011], [0.408, 2.132, 6.988], [2.873, 8.977, 8.104], [1.668, 8.123, 5.799], [8.09, 3.439, 5.062], [3.223, 0.004, 6.274], [5.001, 7.921, 9.751], [10.038, 1.787, 10.151], [0.139, 0.077, 2.997], [1.519, 3.865, 9.203], [6.15, 0.19, 0.902], [9.148, 5.861, 5.848], [2.37, 5.729, 3.821], [5.225, 6.08, 2.776], [1.399, 8.363, 2.654], [9.602, 8.933, 1.195], [6.495, 5.464, 10.49], [3.61, 2.041, 1.397], [8.305, 1.076, 7.896], [7.257, 1.385, 3.436], [7.201, 2.556, 9.909], [4.998, 0.22, 8.572], [4.724, 3.464, 9.567], [6.142, 3.095, 7.082], [9.032, 3.797, 8.199], [3.615, 6.067, 8.26], [9.512, 1.127, 5.08], [10.491, 4.479, 3.856], [6.332, 0.055, 5.704], [4.817, 8.188, 6.754], [9.366, 2.265, 2.329], [9.089, 6.789, 9.882], [7.29, 9.272, 9.381], [5.133, 5.469, 5.725], [3.089, 3.012, 6.828], [0.769, 6.361, 8.202], [6.807, 6.348, 7.53], [9.514, 4.405, 0.443], [2.258, 1.185, 8.816], [1.776, 10.415, 0.673], [1.492, 7.783, 10.468], [1.187, 3.057, 1.4], [3.596, 8.298, 4.319], [3.876, 8.593, 1.488], [6.974, 7.567, 1.165], [1.743, 2.466, 4.076], [8.582, 9.73, 3.445], [4.898, 2.824, 4.239], [8.217, 5.649, 2.93], [10.163, 7.536, 4.007], [6.072, 9.269, 3.235], [0.037, 9.695, 8.474]], "Zn": [[8.34, 5.95, 0.941], [5.407, 9.785, 10.229], [5.775, 1.984, 8.678], [6.769, 7.11, 3.141], [6.708, 1.983, 5.356], [0.726, 0.33, 9.852], [0.997, 8.145, 7.678], [1.487, 4.239, 2.935], [9.114, 7.707, 5.909], [10.298, 8.291, 10.17], [2.158, 6.124, 9.621]]}}, "run_times": ["melt and quench on the learned potential PET-MAD-S 1.6 (with VASP's single points, to correct its pressure), 6 runs (97 to 102 atoms): 2,310 to 3,654 s each on 16 vCPUs (AMD EPYC).", "r²SCAN+rVV10 relaxation in VASP, 6 runs (97 to 102 atoms): 656 to 2,812 s each on 16 vCPUs (AMD EPYC).", "r²SCAN response to a field in VASP, 4 runs (97 atoms): 1,846 to 2,974 s each on 16 vCPUs (AMD EPYC).", "r²SCAN+rVV10 force constants in VASP, 4 runs (97 atoms): 1,176 to 1,329 s each on 16 vCPUs (AMD EPYC, Intel Xeon).", "r²SCAN+rVV10 elastic constants in VASP, 6 runs (97 to 102 atoms): 2,099 to 5,321 s each on 16 vCPUs (AMD EPYC, Intel Xeon).", "HSE06 levels in VASP, 4 runs (97 atoms): 213 to 468 s each on 16 vCPUs (AMD EPYC).", "r²SCAN optical spectrum in VASP, 4 runs (97 atoms): 892 to 2,431 s each on 16 vCPUs (AMD EPYC, Intel Xeon)."]}